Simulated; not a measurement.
{"formula": "Pt3Cd", "space_group": "Cmmm", "property": "relaxed structure and formation energy", "method": {"name": "r²SCAN", "program": "our DFT code", "known_error": "On alloys and other crystals with few anions or none in our tests, it missed measured formation enthalpies by 0.05 eV per atom and volumes by 1.5% on average. Its competing phases and elements may have used one too. Put on one zero, their energies agreed within 0.13 meV per atom in nine of ten, but about one magnetic run in fifty ended in another state."}, "notes": ["A learned potential took the relaxation's first steps, and DFT finished it. No distortion of lower symmetry was looked for, except any that an order of spins or orbitals brings, so the crystal may be unstable against one.", "The values with spin–orbit coupling rest on a further run, with no atom moved. All the others leave it out. In our tests on six compounds, our DFT code and VASP differed by 0.01 eV per atom on average in the coupling's effect on the formation energy.", "The hull is built from a list of measured and predicted phases of these elements, in the same method. Most of those were relaxed by a learned potential and then loosely by DFT, which in a few left the potential's cell as it was.", "In our tests the cohesive energies of 22 transition metals missed by 0.4 eV per atom on average, and a compound carries its elements' errors in proportion.", "The states at the Fermi level are averaged over about 0.1 eV.", "A label such as Pt1 counts that element's sites, in the structure's order.", "The formation energy is relative to fcc Pt and hcp Cd."], "structure": {"cell": {"a": 5.767, "b": 7.823, "c": 2.838}, "sites": [["Pt", "2a", 0, 0, 0], ["Pt", "4f", 0.25, 0.25, 0.5], ["Cd", "2b", 0.5, 0, 0]], "relaxed_in": "r²SCAN", "before_relaxation": {"source": "a calculated one from the Materials Project", "space_group": "Cmmm", "cell": {"a": 5.771, "b": 7.862, "c": 2.835}, "sites": [["Pt", "2a", 0, 0, 0], ["Pt", "4f", 0.25, 0.25, 0.5], ["Cd", "2b", 0.5, 0, 0]]}}, "values": {"formation_energy_eV_per_atom": -0.243, "energy_above_hull_meV_per_atom": 0, "cohesive_energy_eV_per_atom": 4.77, "band_gap_eV": 0.0, "states_at_fermi_level_per_eV_per_atom": 0.8, "unenhanced_sommerfeld_coefficient_mJ_per_K2_per_mol_of_atoms": 1.89, "density_g_per_cm3": 18.1, "volume_Å3_per_atom": 16.0, "magnetic_order": "none", "formation_energy_with_spin_orbit_eV_per_atom": -0.217, "band_gap_with_spin_orbit_eV": 0.0, "states_at_fermi_level_with_spin_orbit_per_eV_per_atom": 0.75, "dimensions_of_bonding": 3, "is_polar": false, "nearest_neighbours_Å": {"Pt–Cd": 2.81, "Pt–Pt": 2.81}, "neighbours": {"Pt1": "10 Pt (8 at 2.81 and 2 at 2.84 Å) and 2 Cd at 2.88 Å [cuboctahedron]", "Pt2": "8 Pt (4 at 2.81, 2 at 2.84 and 2 at 2.88 Å) and 4 Cd at 2.81 Å [cuboctahedron]", "Cd": "10 Pt (8 at 2.81 and 2 at 2.88 Å) and 2 Cd at 2.84 Å [cuboctahedron]"}, "lowest_mixture_of_other_formulas": [{"formula": "Pt7Cd", "space_group": "Fm-3m", "share_of_atoms": 0.667, "formation_energy_eV_per_atom": -0.144, "structure_is_from": "OQMD"}, {"formula": "PtCd", "space_group": "P4/mmm", "share_of_atoms": 0.333, "formation_energy_eV_per_atom": -0.403, "structure_is_from": "the Materials Project"}], "energy_above_that_mixture_meV_per_atom": -12}, "notes_on_the_results": {"notes": ["Only estimates put some other structures of this formula higher, so one may still be lower. They rest partly on a stored DFT result in our DFT code's r²SCAN, and partly on a structure that a learned potential relaxed, and DFT didn't. The nearest are in space groups Pm-3m and P6_3/mmc, and are estimated to lie about 5 and 50 meV per atom higher.", "The relaxed crystal is itself among the listed phases, one from the Materials Project, and the Materials Project or the COD lists a sample in its space group.", "No lower state came from starting with parallel or opposed spins."]}, "run_times": {"relaxation_and_ground_state": ["Our DFT code, r²SCAN single point, 12 runs: from 6 s (4 atoms, 504 k-points, light settings) to 21 s (8 atoms, 264 k-points, spin-polarised, light settings) on 4 vCPUs (AMD EPYC), summing to 2.2 min.", "Our DFT code, r²SCAN relaxation (4 atoms, 600 k-points, 6 steps): 12 s on 4 vCPUs (AMD EPYC).", "Our DFT code, r²SCAN relaxation (4 atoms, 3,072 k-points, 5 steps): 16 s on 16 vCPUs (AMD EPYC).", "Our DFT code, r²SCAN single point with band energies (4 atoms, 704 k-points, bands at 480 k-points): 18 s on 4 vCPUs (AMD EPYC).", "Our DFT code, r²SCAN single point with density of states (4 atoms, 2,000 k-points): 17 s on 4 vCPUs (AMD EPYC).", "Our DFT code, r²SCAN+SOC single point with density of states (4 atoms, 2,000 k-points): 23 s on 16 vCPUs (AMD EPYC).", "Together these used 22 vCPU-minutes."]}}